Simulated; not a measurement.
{"formula": "PdCrO2", "space_group": "R-3m", "property": "relaxed structure and ground state", "method": {"name": "r²SCAN", "program": "dft", "in_general": "The crystal is relaxed with density functional theory in a plane-wave PAW code, using r²SCAN, a meta-GGA functional, with spin. DFT starts from a learned potential's guess (PET-MAD or PET-OMat) where that lies near the starting structure, and from the starting structure too where the guess goes far. A few collinear magnetic orders are tried wherever a moment survives, and the relaxation keeps the starting symmetry unless such an order lowers it. All this is at 0 K, for perfectly ordered crystals, without zero-point energy, spin–orbit coupling, a Hubbard U or long-range dispersion forces.", "caveats": ["In our tests r²SCAN made most magnetic metals' net moments too large, a few by over half. A weak moment can be several times too large, and even a large one may not be real.", "The ground state's runs didn't search the filling of the open d or f shell, so a state of lower energy, perhaps with a gap, may have been missed."]}, "notes": ["In our tests r²SCAN made most magnetic metals' net moments too large, a few by over half. A weak moment can be several times too large, and even a large one may not be real."], "caution": "Some of these results are doubtful; see the notes after them.", "structure": {"cell": {"a": 2.917, "c": 18.17}, "sites": [["Pd", "3a", 0, 0, 0], ["Cr", "3b", 0, 0, 0.5], ["O", "6c", 0, 0, 0.1106]], "relaxed_in": "r²SCAN", "starting_structure": "a calculated one from the Materials Project", "before_relaxation": {"space_group": "R-3m", "cell": {"a": 2.944, "c": 18.058}, "sites": [["Pd", "3a", 0, 0, 0], ["Cr", "3b", 0, 0, 0.5], ["O", "6c", 0, 0, 0.1113]]}}, "values": {"volume_Å3_per_atom": 11.16, "density_g_per_cm3": 7.08, "formation_energy_eV_per_atom": -1.692, "cohesive_energy_eV_per_atom": 5.01, "band_gap_eV": 0.0, "magnetic_order": "antiferromagnetic", "net_spin_moment_μB_per_formula_unit": 0.0, "largest_atomic_spin_moment_μB": 2.34}, "notes_on_the_results": {"notes": ["Relaxed PdCrO₂: space group R-3m, 4 atoms in the primitive cell, 11.16 Å³ per atom, 7.08 g/cm³", "Neighbours: Pd has 2 O at 2.01 Å (180° apart) and 6 Pd at 2.92 Å. Cr has 6 O at 1.97 Å [CrO₆ octahedron, angles 84 to 96°]. O has 3 Cr at 1.97 Å and 1 Pd at 2.01 Å. The shortest Cr–Cr distance is 2.92 Å and Pd–Cr 3.47 Å.", "Formation energy: −1.692 eV per atom, from fcc Pd (space group Fm-3m, ferromagnetic in r²SCAN, unlike the real metal; the moments lower it by about 10 meV per atom), antiferromagnetic bcc Cr (space group Im-3m) and O₂ molecules.", "Magnetism: antiferromagnetic, with no net moment. Spins are opposed in 2/3 of the Cr–Cr pairs at 2.92 Å. The spins form (110) layers 1.5 Å apart, two up and two down. The moments within atomic spheres, whose radii are about 0.4 of each atom's shortest bond and so grow with it, are Cr ±2.34 μB.", "This is the lowest state found from 11 collinear starts. On the structure relaxed from parallel spins, rougher runs with fewer k-points give the states these energies in meV per Cr, by the share of Cr–Cr pairs that are opposed: this order (2/3 at 2.94 Å, 1/3 at 5.10 Å and 1/3 at 6.25 Å), −27; 2/3 at 2.94 Å, 1/3 at 5.10 Å and 2/3 at 6.25 Å, −26; 2/3 at 2.94 Å, 2/3 at 5.10 Å and 1/3 at 6.25 Å, −18.1; 1/3 at 2.94 Å, 2/3 at 5.10 Å and 1/6 at 6.25 Å, −15.1; parallel, 0. With each relaxed and with the full k-points, this state lies 38 meV per Cr below parallel spins. The list leaves out further states, from −14.2 up.", "By our own fit to the orders' energies, the Cr–Cr pairs at 2.94 Å favour opposed spins, yet this order has 1/3 of them parallel. So a non-collinear order, which this search leaves out, is likely to be lower on the undistorted crystal, although this order's distortion can make up for that.", "This order strains the crystal by up to 0.5% and shifts atoms by up to 0.02 Å, which is averaged out in the structure above.", "Band gap (r²SCAN): none, so it is a metal. Its electrons could fill whole bands, but these overlap the next by at least 0.85 eV. The density of states at the Fermi level, averaged over about 0.1 eV, is 0.13 per eV per atom."]}, "run_times": {"this_calculation": ["r²SCAN single point, 15 runs: from 3 s (4 atoms, 400 k-points, light settings) to 45 s (16 atoms, 400 k-points, spin-polarised, light settings) on 4 vCPUs, summing to 3.3 min.", "r²SCAN single point, 2 runs (16 atoms, 1,568 k-points, spin-polarised): 4 to 5 s each on one H100 GPU.", "r²SCAN relaxation, 5 runs (spin-polarised): from 11 s (4 atoms, 1,024 k-points, 6 steps) to 82 s (4 atoms, 6,125 k-points, 6 steps) on 4 vCPUs, summing to 3.6 min.", "r²SCAN relaxation (16 atoms, 1,568 k-points, spin-polarised, 5 steps): 1.7 min on 16 vCPUs (Intel Xeon).", "r²SCAN single point with band energies (16 atoms, 1,568 k-points, bands at 344 k-points, spin-polarised): 37 s on 16 vCPUs (AMD EPYC 9R45).", "Together these used 64 vCPU-minutes and 10 s of an H100."]}}